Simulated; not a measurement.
{"subject": "Segregation of B as an interstitial to the Σ5 (310)[001] symmetric tilt boundary of Al3Sc (L12)", "series": ["Guests as interstitials at the Σ5 (310)[001] symmetric tilt boundary of Al3Sc (L12), in which the guest changes", "B as an interstitial at the grain boundaries of Al3Sc (L12), in which the boundary changes"], "method": "Plane-wave PAW r²SCAN, at a cutoff of 330 eV, with no spin–orbit coupling, zero-point energy or entropy. The periodic cell has 176 sites and one guest for every 1.06 nm² of the boundary, 8.2 Å from its images. Its size is fixed, and its second boundary, whose atoms are held, is 14.6 Å away. The learned potential PET-MAD proposed forms at the boundary from 66 starts. r²SCAN relaxed 6 of those forms, mostly the likeliest to be lowest. The perfect crystal, in a cell of 108 sites, was searched likewise. Throughout, the perfect crystal included, the guest is an added atom. It may prefer another sort of site, which isn't compared here. A guest beside a vacancy wasn't tried, and a large one may lie lower there. Relaxations ran to 0.015 eV/Å, looser than the program's default, on 4 k-points with a Gaussian smearing of 0.25 eV. Each energy is a single point on 19 k-points, at a smearing of 0.15 eV, with a search for lower electronic states, extrapolated to no smearing. In those the program solves a few k-points and interpolates to the rest, which isn't its default, and the search's trials take a coarser mesh. The other cells' meshes are about as dense. The other methods are such single points on r²SCAN's lowest structures, scaled to their own volume of Al3Sc: PBEsol (300 eV, lengths × 0.9961) and RPBE (300 eV, lengths × 1.0128). Neighbours are an element's atoms up to 1.25 times as far as its nearest. A Bader charge is left out where the program warned that the basins are ill-defined. A segregation energy is a form's energy less that of the guest's lowest form in the perfect crystal, so a negative one means that the boundary binds it. Whether the guest would dissolve or precipitate isn't tested.", "known_errors": "In our tests on 6 cases in conducting compounds, twice the area moved the lowest segregation energy by 0.03 eV on average (3% of the mean size, and at most 0.05 eV), and the change in the work of separation by 0.02 eV on average (2% of the mean size, and at most 0.03 eV). Harder searches on other potentials found a form over 0.05 eV lower, in the bulk or at the boundary, in 1 of 20 random cases, and on the faces in 1 of 20. The wider cells were of NiAl, RuAl and TiN, the searches were in those, ZrN and TaN, and neither had a silicide or an antisite. An added guest in a conducting compound has many forms. ", "lab_check": "Too few measurements could be compared to pass or fail our segregation energies in conducting compounds. Against the only one, a loosely measured free energy in NiAl, r²SCAN bound the guest too strongly, by 438% of the measured size.", "clean_boundary": {"method": "r²SCAN", "crystal": "L12", "sigma": 5, "disorientation_deg": 36.87, "energy_J_m2": 0.948, "excess_volume_A": 0.36, "work_of_separation_J_m2": 2.34, "roomiest_hole_radius_A": 2.33, "roomiest_hole_radius_in_the_bulk_A": 2.04, "repeat_in_coincidence_cells": 1, "found_by": "A search of 14,203 trials on interatomic potentials, ranked by the learned PET-MAD, varied the grains' slide, the boundary's number of atoms and its repeat, at the crystal's composition. r²SCAN relaxed the lowest candidates, and this is the lowest of those that ended soundly, or the simplest that ties with it."}, "in_the_perfect_crystal": [{"form": "interstitial", "r²SCAN": {"nearest_site_of_the_clean_cell_A": 2.04, "guest_to_neighbours_A": {"Al": [2.08, 2.08, 2.08, 2.08], "Sc": [2.21, 2.21]}, "guest_Voronoi_volume_A3": 9.5, "largest_move_of_the_host_A": 0.17, "guest_Bader_charge_e": -3.5}}, {"form": "interstitial", "r²SCAN": {"nearest_site_of_the_clean_cell_A": 1.1, "guest_to_neighbours_A": {"Al": [2.02, 2.24, 2.25, 2.25, 2.25]}, "guest_Voronoi_volume_A3": 11.6, "largest_move_of_the_host_A": 0.92, "above_the_lowest_eV": 0.64}}], "at_the_boundary": [{"form": "interstitial, 2.7 Å from the plane", "such_places_per_nm2": 1.89, "r²SCAN": {"nearest_site_of_the_clean_cell_A": 2.04, "guest_to_neighbours_A": {"Al": [2.1, 2.1, 2.17], "Sc": [2.27, 2.28, 2.38]}, "guest_Voronoi_volume_A3": 10.9, "largest_move_of_the_host_A": 0.25, "segregation_energy_eV": -1.05}}, {"form": "interstitial, 0.6 Å from the plane", "such_places_per_nm2": 1.89, "r²SCAN": {"nearest_site_of_the_clean_cell_A": 2.06, "guest_to_neighbours_A": {"Al": [2.15, 2.16, 2.18, 2.4], "Sc": [2.3, 2.3, 2.56]}, "guest_Voronoi_volume_A3": 11.0, "largest_move_of_the_host_A": 0.24, "guest_Bader_charge_e": -3.46, "segregation_energy_eV": -1.04}}, {"form": "interstitial, 3.3 Å from the plane", "such_places_per_nm2": 1.89, "r²SCAN": {"nearest_site_of_the_clean_cell_A": 0.93, "guest_to_neighbours_A": {"Al": [2.14, 2.36, 2.36, 2.36, 2.36], "Sc": [2.75, 2.75, 2.82, 2.82]}, "guest_Voronoi_volume_A3": 12.4, "largest_move_of_the_host_A": 1.21, "guest_Bader_charge_e": -2.98, "segregation_energy_eV": -0.89}}, {"form": "interstitial, on the plane", "such_places_per_nm2": 1.89, "r²SCAN": {"nearest_site_of_the_clean_cell_A": 1.93, "guest_to_neighbours_A": {"Al": [2.07, 2.15, 2.17, 2.19], "Sc": [2.28, 2.28]}, "guest_Voronoi_volume_A3": 10.5, "largest_move_of_the_host_A": 0.22, "guest_Bader_charge_e": -3.33, "segregation_energy_eV": -0.65}}, {"form": "interstitial, 1.2 Å from the plane", "such_places_per_nm2": 1.89, "r²SCAN": {"nearest_site_of_the_clean_cell_A": 1.27, "guest_to_neighbours_A": {"Al": [2.08, 2.2, 2.2, 2.34], "Sc": [2.56, 2.91, 2.92]}, "guest_Voronoi_volume_A3": 13.1, "largest_move_of_the_host_A": 0.81, "segregation_energy_eV": -0.65}}, {"form": "interstitial, 2.3 Å from the plane", "such_places_per_nm2": 1.89, "r²SCAN": {"nearest_site_of_the_clean_cell_A": 1.65, "guest_to_neighbours_A": {"Al": [2.13, 2.2, 2.25, 2.26, 2.26], "Sc": [2.71, 3.27, 3.28, 3.3, 3.32]}, "guest_Voronoi_volume_A3": 11.9, "largest_move_of_the_host_A": 0.47, "guest_Bader_charge_e": -3.12, "segregation_energy_eV": -0.58}}], "lowest_form": {"segregation_energy_eV": {"r²SCAN": -1.05, "PBEsol": -1.01, "RPBE": -0.92}, "agreement": "The methods agree on the sign. In r²SCAN, PBEsol and RPBE the boundary binds the guest. They span 0.13 eV, or 12% of the largest."}, "cohesion": {"method": "The cell is parted at the weakest cut that was found for the clean boundary (others may be as weak) by 13 Å of vacuum, with a dipole correction, and relaxed. The change in the work of separation is the guest's energy on the faces less that in its lowest form at the boundary (Rice and Wang's measure), so a positive one strengthens it and a negative one embrittles it. This is ideal brittle parting, with no plasticity, and it matters only as far as the guest gathers there. r²SCAN relaxed 5 of the potential's forms on the faces.", "lab_check": "Too few measurements could be compared to pass or fail our changes to cohesion in conducting compounds. r²SCAN had the right sign for 0 of 2 guests that mechanical tests find to strengthen NiAl's boundaries, or for 2 of 2 with the guest left where the cut finds it. No other compound was checked.", "with_the_guest_in_its_lowest_form_on_or_just_under_either_face": {"form": "added, in the outermost plane of a face that ends in Al and Sc", "r²SCAN": {"guest_to_neighbours_A": {"Al": [2.09, 2.11, 2.26], "Sc": [2.28, 2.28]}, "largest_move_of_the_host_A": 0.24, "guest_Bader_charge_e": -2.98, "change_in_work_function_eV": -0.01, "segregation_energy_eV": -1.15}, "change_in_work_of_separation_eV_per_guest": {"r²SCAN": -0.1, "PBEsol": 0.03, "RPBE": -0.04}, "at_this_coverage": {"r²SCAN": {"J_m2": -0.02, "percent_of_the_clean_work": -0.6}}, "agreement": "In r²SCAN it lowers the work of separation of the boundary. In PBEsol and RPBE the value is within 0.05 eV of zero. They span 0.13 eV, or 130% of the largest."}, "with_the_guest_left_where_that_cut_finds_it": {"form": "added, 2.2 Å beneath the outermost plane of a face that ends in Al, though open to the vacuum", "r²SCAN": {"guest_to_neighbours_A": {"Al": [2.06, 2.06, 2.2], "Sc": [2.22, 2.29]}, "largest_move_of_the_host_A": 0.23, "guest_Bader_charge_e": -2.91, "change_in_work_function_eV": 0.01, "segregation_energy_eV": -0.65}, "change_in_work_of_separation_eV_per_guest": {"r²SCAN": 0.4, "PBEsol": 0.43, "RPBE": 0.34}, "at_this_coverage": {"r²SCAN": {"J_m2": 0.06, "percent_of_the_clean_work": 2.6}}, "agreement": "The methods agree on the sign. In r²SCAN, PBEsol and RPBE it raises the work of this parting, which isn't the easiest. They span 0.09 eV, or 21% of the largest."}}, "structure": {"about": "The lowest form at the boundary, relaxed in r²SCAN, in Å, from the guest outwards. The boundary is normal to z.", "cell": [[8.173, 0.0, 0.0], [4.087, 12.923, 0.0], [0.0, 0.0, 29.149]], "atoms": "B 0.00 0.00 0.00; Al -2.10 0.04 -0.07; Al 2.10 0.04 -0.07; Al 0.00 -0.68 -2.06; Sc 0.00 2.03 -1.03; Sc 0.00 -2.19 0.65; Sc 0.00 0.87 2.22; Al -2.08 -1.24 2.38; Al 2.09 -1.24 2.38; Al -2.07 2.69 0.92; Al 2.08 2.68 0.92; Al -2.05 -2.60 -1.50; Al 2.05 -2.61 -1.50; Al -2.06 1.29 -2.86; Al 2.06 1.28 -2.86; Al 0.00 -1.78 3.90; Al 0.00 4.46 0.47; Sc -4.09 -2.04 0.50; Sc 4.09 1.95 -0.98; Al -2.08 -4.06 0.81; Al 2.09 -4.06 0.81; Al -4.09 -0.68 -2.14; Al -2.06 3.89 -1.60; Al 2.06 3.89 -1.60; Al 0.00 -4.63 -0.87; Sc 0.00 -3.24 -3.44; Al -2.05 -1.30 -4.10; Al 2.05 -1.30 -4.10; Sc 4.09 0.91 2.29; Sc 0.00 0.64 -4.75; Al 0.00 3.24 -3.56; Al -2.03 2.72 3.56; Al 2.04 2.72 3.56; Al -2.05 0.19 4.58; Al 2.05 0.19 4.58; Al -2.01 -3.79 3.34; Al 2.02 -3.79 3.34; Al 0.00 1.98 5.20; Al -2.06 5.09 2.17; Al 2.06 5.09 2.17; Al -4.08 -1.78 3.96; Al 0.00 4.63 3.94; Sc 0.00 -5.78 1.92; Al 4.09 4.49 0.43; Sc 0.00 5.77 -2.21; Al -4.09 -4.62 -0.88; Al 2.05 -5.19 -2.82; Al -2.04 -5.19 -2.82; Sc -4.09 -3.24 -3.46; Al 4.09 3.23 -3.53; Sc 4.09 0.63 -4.77; Al 0.00 -1.93 -6.04; Al -2.04 2.58 -5.46; Al 2.05 2.58 -5.46; Al 0.00 -0.53 6.55; Al -2.04 6.39 -0.23; Al 2.04 6.39 -0.24; Sc -2.04 -2.46 5.92; Sc 2.05 -2.46 5.92; Al 0.00 -4.41 5.14; Al 4.09 1.99 5.21; Al -2.04 5.18 -4.16; Al 2.04 5.18 -4.16; Al -2.04 -3.87 -5.41; Al 2.04 -3.87 -5.41; Al -2.04 -0.01 -6.73; Al 2.04 -0.01 -6.73; Al 4.09 4.63 3.96; Sc -4.09 -5.82 1.94; Sc 4.09 5.79 -2.23; Al -2.04 3.98 5.95; Al 2.05 3.98 5.95; Al 0.00 -5.81 -4.78; Al -4.08 -1.94 -6.06; Sc 0.00 4.53 -6.11; Al 0.00 1.93 -7.39; Sc -2.04 1.39 7.24; Sc 2.04 1.39 7.24; Al -4.08 -0.53 6.57; Al -4.08 -4.42 5.13; Sc -2.04 -6.36 4.65; Sc 2.05 -6.36 4.65; Al 0.00 -3.11 7.85; Al 0.00 3.34 7.85; Al -4.08 -5.82 -4.78; Sc 0.00 -4.49 -7.34; Sc 4.09 4.53 -6.10; Al 4.09 1.93 -7.39; Al -2.04 -2.59 -8.02; Al 2.05 -2.59 -8.02; Sc 0.00 -0.66 -8.66; Al 0.00 5.92 6.55; Al -2.04 -1.18 8.52; Al 2.05 -1.18 8.52; Al -2.04 -5.05 7.20; Al 2.05 -5.05 7.20; Al -2.04 3.89 -8.03; Al 2.05 3.89 -8.03; Al 0.00 0.75 9.17; Al -4.08 -3.11 7.86; Al 4.09 3.34 7.86; Sc -4.08 -4.50 -7.34; Al -2.04 -6.45 -6.73; Al 2.05 -6.45 -6.73; Sc -4.08 -0.66 -8.66; Al 4.09 5.92 6.56; Al -2.04 1.29 -9.45; Al 2.04 1.29 -9.45; Al 4.09 0.75 9.17; Sc -2.04 5.28 8.49; Sc 2.05 5.28 8.49; Al -2.04 2.70 9.81; Al 2.05 2.70 9.81; Al 0.00 5.83 -8.63; Sc 0.00 3.25 -9.93; Al 0.00 -3.31 -10.02; Al 0.00 -1.82 10.45; Sc -2.04 -3.75 9.81; Sc 2.05 -3.75 9.81; Al 0.00 -5.70 9.14; Al -2.04 -5.10 -9.38; Al 2.05 -5.10 -9.38; Al -2.04 -1.35 -10.67; Al 2.05 -1.35 -10.67; Al 4.09 5.83 -8.63; Sc 4.09 3.25 -9.93; Al 0.00 0.66 -11.23; Sc -2.04 0.12 11.12; Sc 2.05 0.12 11.12; Al -4.08 -3.31 -10.02; Al -4.08 -1.82 10.44; Al 0.00 4.63 10.43; Al -4.08 -5.70 9.14; Al 0.00 2.06 11.77; Al 4.09 0.66 -11.23; Al -2.04 5.18 -10.64; Al 2.05 5.18 -10.64; Al 4.09 4.63 10.43; Al 0.00 -1.90 -12.26; Al 0.00 -5.84 -11.01; Al 0.00 -4.39 11.74; Al 4.09 2.06 11.77; Al -2.04 -2.46 12.44; Al 2.05 -2.46 12.44; Al -2.04 -6.34 11.07; Al 2.05 -6.34 11.07; Al -4.08 -1.90 -12.26; Al 0.00 -0.56 13.06; Sc -2.04 2.67 -12.65; Sc 2.05 2.67 -12.65; Sc -2.04 -4.04 -12.30; Sc 2.05 -4.04 -12.30; Al -4.08 -5.84 -11.01; Sc -2.04 4.01 12.37; Sc 2.05 4.01 12.37; Al -4.08 -4.39 11.74; Al 0.00 4.71 -12.42; Al -4.08 -0.56 13.06; Al 0.00 0.87 -13.76; Al 4.09 4.71 -12.42; Al -2.04 1.46 13.71; Al 2.05 1.46 13.71; Sc -2.04 -1.12 -14.08; Sc 2.05 -1.12 -14.08; Al 0.00 5.93 13.00; Al 4.09 0.87 -13.76; Sc -2.04 -5.06 13.61; Sc 2.05 -5.06 13.61; Al 0.00 3.38 14.35; Al 0.00 -3.16 14.46; Al 0.00 -5.76 -13.66; Al 4.09 5.93 13.00; Al -2.04 5.35 -14.13; Al 2.05 5.35 -14.13; Al 4.09 3.38 14.35; Al -4.08 -3.16 14.46; Al -4.08 -5.76 -13.66"}, "run_times": ["relaxations with the learned potential PET-MAD, which propose the guest's sites, 3 runs (108 to 176 atoms): 217 to 273 s each on 16 vCPUs (AMD EPYC).", "r²SCAN relaxation, 23 runs (108 to 177 atoms): 29 to 468 s each on 8 vCPUs (AMD EPYC, Intel Xeon).", "r²SCAN single point, with a search for lower electronic states, in the DFT code, 3 runs (108 to 109 atoms): 213 to 227 s each on 8 vCPUs (AMD EPYC).", "PBEsol stresses of the perfect crystal, for its lattice, in the DFT code (4 atoms): 5 s on 16 vCPUs (AMD EPYC).", "PBEsol single point, with a search for lower electronic states, in the DFT code, 2 runs (108 to 109 atoms): 81 to 84 s each on 8 vCPUs (AMD EPYC).", "RPBE stresses of the perfect crystal, for its lattice, in the DFT code (4 atoms): 5 s on 16 vCPUs (AMD EPYC).", "RPBE single point, with a search for lower electronic states, in the DFT code, 2 runs (108 to 109 atoms): 92 to 97 s each on 8 vCPUs (AMD EPYC).", "r²SCAN single point, with a search for lower electronic states, in the DFT code, 10 runs (176 to 177 atoms): 30 to 52 s each on one H200.", "PBEsol single point, with a search for lower electronic states, in the DFT code, 4 runs (176 to 177 atoms): 18 to 23 s each on one H200.", "PBEsol single point, with a search for lower electronic states, in the DFT code (176 atoms): 21 s on one H100.", "RPBE single point, with a search for lower electronic states, in the DFT code, 4 runs (176 to 177 atoms): 19 to 24 s each on one H200.", "RPBE single point, with a search for lower electronic states, in the DFT code (176 atoms): 24 s on one H100."]}